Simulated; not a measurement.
{"step": "Al(CH3CH(CH2)CH3)Cl2* → AlCl2* + CH3CH(CH2)CH3*", "abbreviations": {"CH3CH(CH2)CH3": "isobutyl, C4H9"}, "face": "IrAl(110)", "about": "Part of a network of reactions for the thermal atomic layer deposition of IrAl on itself. The slab was cut from the crystal at rev-vdW-DF2's lattice (a = 3.006 Å), and is 6.5 Å thick, with its lowest 50% of atoms held and Al and Ir outermost. In rev-vdW-DF2 it had the lowest surface energy, by only 1 to 3%, of 8 endings of 5 low-index faces that aren't polar, each in its smallest cell, at chemical potentials midway between those of the film's equilibria with its two neighbouring solids. In rev-vdW-DF2's tests of this slab with Cl, CO and an adatom, a finer k-mesh than the energies' moved an energy of adsorption by up to 0.04 eV (2.2%), a wider cell (where the site was the same) by 0.02 eV (1.0%), and more held layers by 0.08 eV (4.1%), where the percentages are of those energies' mean size.", "method": "Plane-wave PAW DFT in our DFT code. rev-vdW-DF2 made the structures and vibrations, from starts that learned potentials proposed, and r²SCAN+rVV10, optB88-vdW and RPBE are single points on those structures. optB88-vdW is close kin to rev-vdW-DF2, so their agreement shows little, and RPBE has no dispersion, so it binds large fragments too weakly. A star marks what is adsorbed. Each fragment is alone in its cell on a clean face, where a film that grows is crowded and rough. Energies are electronic, with no zero-point energy unless they say so. The slab is Al32Ir32, with its lowest 32 atoms held, in a cell of 1.02 nm² by 25 Å, with a dipole correction. Its k-mesh is 2×2 shifted for structures and 3×3 for energies, which are extrapolated from a Gaussian smearing of 0.2 eV. Each energy had a search for lower electronic states. rev-vdW-DF2's also tested for a magnet, and the other methods have spin only where it found one. Wavenumbers are with the slab held still, so by the reduced mass the stretch of a bond to one of its atoms is too low, by up to about half where that atom is much the lighter. Reactants and products are each at their lowest found, and apart, from runs that aren't among those timed here. Free molecules and solids were relaxed in rev-vdW-DF2 too, in cells and meshes of their own, and each method has one cutoff for them and the slab. Atoms count as bonded within 1.22 times the sum of their covalent radii plus 0.1 Å, and hollows of different stacking aren't told apart.", "search": "The learned potential PET-MAD began 18 scans and 40 guesses with the bonds half made, and refined the lowest, which it also tried at 24 other places. Another learned potential climbed from 32 copies of the lowest tops. DFT tried 1 of the lowest paths, and a lower one may exist. Moves between sites and conformers are taken to be faster than the step. One calculator jumped between all these structures, which is the likely cause of any warning on its trajectory's energy.", "known_errors": ["Against 15 barriers of small molecules on Ru, Rh, Ir and NiAl, derived from measurements (three are those of functionals that match molecular beams, one of them RPBE), the mean absolute error was 0.41 eV (46% of the mean size) in rev-vdW-DF2, 0.50 (55%) in r²SCAN+rVV10, 0.35 (39%) in optB88-vdW and 0.16 (18%) in RPBE. On average rev-vdW-DF2 put the 7 from the gas 0.56 eV (77%) too low, the 5 splittings on the surface 0.29 eV (31%) too low and the 3 recombinations 0.28 eV (22%) too high. In rev-vdW-DF2, 29 differences between them of over 0.2 eV (0.87 on average) were 58% off, and 86% had the right sign. So rev-vdW-DF2 missed our pass mark (0.2 eV and 25%, with differences under 50% off and 85% right in sign). RPBE met it. Trends between faces are barely tested. No measured case had a halogen, a precursor or a large ligand, or was on Mo or a silicide.", "In all 26 whole reactions that were checked against tabulated enthalpies (of metal halides, carbonyls and RuO₄), all four methods put the way from the gaseous precursor to the film too far uphill, by a mean 1.6 to 1.9 eV a molecule (47% to 57% of the mean size). Their spread doesn't show this error, and how it's shared among the steps is unknown.", "A random 162 steps were searched again on PET-MAD alone, about three times as hard and from another seed. In rev-vdW-DF2 its top was over 0.1 eV lower (about 14% of a typical barrier) in 24, and that much higher in 11. Only 10 of the lower ones were converged saddles that lead to the products, and those were at most 0.5 eV lower.", "As a test of the program alone, VASP made r²SCAN+rVV10 single points on the same structures for 1099 steps of smaller fragments without spin. Its barriers differed from our DFT code's by a mean 0.004 eV (0.6% of their mean size), and by at most 0.03."], "outcome": "The top is a saddle that was converged on DFT's forces, with a negative curvature along its mode. DFT relaxations from its two sides gave the structures before and after it. Those could stop at 0.05 eV/Å, so either may be a shelf and no true minimum. The Al–C distance is already 2.67 Å in the minimum before this saddle, which is past what counts as a bond. ", "top_above_the_reactants_eV": {"r²SCAN+rVV10": -0.02, "optB88-vdW": 0.16, "RPBE": 0.18}, "top_above_the_free_molecule_eV": {"r²SCAN+rVV10": -2.42, "optB88-vdW": -2.04, "RPBE": -0.59, "signs": "agree"}, "reaction_energy_eV": {"rev-vdW-DF2": -0.21, "r²SCAN+rVV10": -0.27, "optB88-vdW": -0.14, "RPBE": -0.31, "range": "0.17 eV, 73% of their mean size (0.13 eV without RPBE)", "signs": "agree"}, "rates": {"about": "By transition-state theory, at kT/h over the highest in free energy of the top and the two sides, with no tunnelling, diffusion or count of equivalent paths. Where two fragments meet, a constant is per site, and is to be multiplied by both coverages. The adsorbate's atoms vibrate harmonically on a rigid slab, with imaginary modes and those under 50 cm⁻¹ raised to that, which understates the entropy of what is loosely bound.", "°C": [200, 300, 400], "forward": {"rev-vdW-DF2_zero_point_change_to_the_top_eV": -0.04, "rev-vdW-DF2_prefactor_over_the_top_at_300_°C_per_s": "2.1e+12", "log10_rate_constant_per_s": {"rev-vdW-DF2": [11.8, 11.9, 12.0], "r²SCAN+rVV10": [13.0, 12.9, 12.8], "optB88-vdW": [11.0, 11.2, 11.4], "RPBE": [10.8, 11.1, 11.2], "range": [2.2, 1.8, 1.6], "range_without_RPBE": [2.0, 1.7, 1.4]}}, "backward": {"rev-vdW-DF2_zero_point_change_to_the_top_eV": -0.03, "rev-vdW-DF2_prefactor_over_the_top_at_300_°C_per_s": "9.8e+11", "log10_rate_constant_per_s": {"rev-vdW-DF2": [9.1, 9.6, 10.0], "r²SCAN+rVV10": [9.7, 10.1, 10.4], "optB88-vdW": [9.1, 9.6, 9.9], "RPBE": [7.1, 8.0, 8.6], "range": [2.6, 2.1, 1.8], "range_without_RPBE": [0.6, 0.5, 0.5]}}, "from_the_gas": {"about": "Of an ideal gas that is trapped at every collision, and then either leaves or takes this step, on 15 sites a nm².", "collisions_per_site_and_s_at_10_Pa": [6500.0, 5900.0, 5400.0], "log10_chance_per_collision": {"rev-vdW-DF2": [0.0, 0.0, 0.0], "r²SCAN+rVV10": [0.0, 0.0, 0.0], "optB88-vdW": [0.0, 0.0, 0.0], "RPBE": [-0.2, -0.9, -1.5], "range": [0.2, 0.9, 1.5], "range_without_RPBE": [0.0, 0.0, 0.0]}}}, "in_rev-vdW-DF2": {"apart": {"Al(CH3CH(CH2)CH3)Cl2*": "Al to 1 Al and 1 Ir; Cl to 1 Al; Cl to 1 Ir", "AlCl2*": "Al to 2 Al and 2 Ir; Cl to 1 Al", "CH3CH(CH2)CH3*": "C to 1 Ir"}, "along_the_path": {"before": {"eV_against_the_top_on_the_structures_mesh": -0.01, "parting_Al1–C2_Å": 2.67, "bonded": "Al to 2 Al and 2 Ir; C to 1 Ir; H to 1 Ir"}, "top": {"eV_against_the_top_on_the_structures_mesh": 0.0, "parting_Al1–C2_Å": 2.95, "bonded": "Al to 2 Al and 2 Ir; C to 1 Ir; H to 1 Ir"}, "after": {"eV_against_the_top_on_the_structures_mesh": -0.43, "parting_Al1–C2_Å": 4.9, "bonded": "Al to 2 Al and 2 Ir; C to 1 Ir; H to 1 Ir; Cl to 1 Al"}}, "at_the_top": {"bonds_to_the_slab_Å": {"Al1–Ir(s)": [2.38, 3.11], "Al1–Al(s)": [3.02, 3.15], "C2–Ir(s)": [2.22], "H6–Ir(s)": [1.91]}, "own_bonds_Å": {"C2–C5": 1.54, "C5–H6": 1.17, "C5–C7": 1.52, "C5–C11": 1.53, "Al1–Cl15": 2.14, "Al1–Cl16": 2.17}, "bader_charge_e": 0.36, "bader_charges_e": {"Al1": 2.16, "C2": -0.18, "C5": 0.06, "C7": 0.02, "C11": 0.02, "Cl15": -0.81, "Cl16": -0.81}, "work_function_eV": {"clean": 5.22, "with_it": 5.17}, "d_band_centre_of_the_bonded_atoms_when_clean_eV": -1.69, "largest_move_of_a_slab_atom_Å": 0.26, "wavenumbers_cm-1": "22i 23 53 62 84 100 109 111 123 139 184 234 236 246 316 371 406 460 501 554 660 804 847 921 937 1010 1036 1101 1159 1195 1241 1252 1347 1366 1390 1408 1422 1438 1443 2143 2888 2904 2927 2930 2966 2994 3005 3008", "structure_Å": "Al1 0.00 0.00 2.06; C2 -1.30 -2.65 2.09; H3 -1.28 -1.80 2.79; H4 -0.37 -3.20 2.29; C5 -2.49 -3.50 2.57; H6 -2.94 -4.12 1.68; C7 -3.63 -2.67 3.12; H8 -3.32 -2.22 4.08; H9 -3.91 -1.83 2.46; H10 -4.54 -3.27 3.30; C11 -2.05 -4.58 3.55; H12 -1.29 -5.25 3.11; H13 -2.90 -5.20 3.88; H14 -1.61 -4.11 4.45; Cl15 1.38 -0.91 3.42; Cl16 -1.71 0.84 3.10; Al(s) 1.40 -1.86 -0.05; Al(s) -2.14 0.62 0.02; Ir(s) 0.51 0.61 -0.18; Ir(s) -1.31 -1.92 -0.01; Ir(s) -2.98 -4.32 -0.22"}}, "notes": ["No barrier was sought between the gas and its adsorbed state."], "run_times": ["a search for a fragment's poses with the learned potential PET-MAD (80 atoms): 458 s on 16 vCPUs (AMD EPYC).", "a search for a step's saddles with the learned potential PET-MAD (80 atoms): 1,201 s on 16 vCPUs (Intel Xeon).", "rev-vdW-DF2 search for a saddle and its ends in our DFT code, with the learned potential PET-MAD choosing the steps, 3 runs (80 atoms): 312 to 1,162 s each on 16 vCPUs (AMD EPYC, Intel Xeon).", "rev-vdW-DF2 relaxation of a slab in our DFT code (64 atoms): 18 s on 16 vCPUs (AMD EPYC).", "rev-vdW-DF2 single point on a slab in our DFT code, with a search for lower electronic states, 3 runs (64 to 80 atoms): 13 to 439 s each on 16 vCPUs (AMD EPYC, Intel Xeon).", "r²SCAN+rVV10 single point on a slab in our DFT code, with a search for lower electronic states, 2 runs (64 to 80 atoms): 79 to 105 s each on 16 vCPUs (AMD EPYC).", "optB88-vdW single point on a slab in our DFT code, with a search for lower electronic states, 2 runs (64 to 80 atoms): 30 to 56 s each on 16 vCPUs (AMD EPYC, Intel Xeon).", "RPBE single point on a slab in our DFT code, with a search for lower electronic states, 2 runs (64 to 80 atoms): 19 to 95 s each on 16 vCPUs (AMD EPYC, Intel Xeon).", "searches for saddles and their ends with a learned potential, and not DFT (80 atoms): 23 s on one shared H100.", "rev-vdW-DF2 force constants of an adsorbate by finite differences in our DFT code, 3 runs (80 atoms): 289 to 441 s each on 16 vCPUs (AMD EPYC)."]}